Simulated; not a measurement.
{"material": "amorphous SiO₂/largely crystalline HfO₂ with an oxide layer of 75% Na and 25% Ga", "family": "dipole layers between amorphous silica and largely crystalline hafnia", "design": {"dopant": "Ga", "codopant": "Na", "share": 75}, "added_cations_1e14_per_cm2": {"Ga": 1.81, "Na": 5.44}, "method": "Learned potentials made this structure. NEP89 quenched the two films, and PET-MAD relaxed them, and then, with every mass set to 25 u, melted the middle of the stack at 5000 K, held it at 3200 K for 4.5 ps, cooled it to 1400 K in 9 ps and then to 100 K, and relaxed it. r²SCAN at 500 eV (PAW, Γ point, dipole correction) then relaxed it for up to 12 steps, towards 0.12 eV/Å. Atoms tagged 0 stayed where the potentials put them, and those tagged 2 moved as one body. The undoped stacks' and crystalline oxides' values were calculated beforehand in the DFT code, with the same PAW files. A threshold shift is the vacuum step of a blank, which is the same stack with a layer of HfO₂, less this stack's.", "check_against_measurements": "This method missed its check: for six elements, differences between mean shifts were 0.32 V off, where 0.25 was allowed and predicting no change gives 0.44. That supports a large change's direction, and not its size. The other quantities are unchecked. No measured shift was compared for Ga. No measured shift was compared for Na.", "limits": "There is no silicon channel, gate metal or fixed charge, and the layer was put at the interface by hand. The potentials have no explicit long-range electrostatics. PET-MAD's energies favour large dipoles more than r²SCAN's do, so it probably exaggerates differences between layers. The slab's free faces can set its gap. The melt's height is fixed by an assumed volume for each oxide, which the added thickness mostly repeats.", "note": "This is one small glass. Its step scatters from glass to glass by 0.6 to 1.2 V, depending on the layer, so only the mean of many is a prediction. A state's shares are as the DFT code divides it among the atoms, and another division would give other shares.", "zero_of_the_shifts": "The blank only adds HfO₂ to HfO₂, which should shift nothing, yet its vacuum step lies 0.26 ± 0.05 V from that of the stack with no layer, for an unknown cause. So the zero of these shifts is unsure by about that much, and those from the blank were mostly more negative than the measured ones.", "threshold_shift_of_all_cells_V": {"mean": -1.174, "standard_error": 0.081, "cells": 125, "mean_from_the_stack_with_no_layer": -0.91}, "r2SCAN": {"vacuum_step_hafnia_less_silica_eV": -1.023, "slab_gap_eV": 4.034, "highest_filled_state_shares": {"O": 0.93, "Si": 0.02, "Hf": 0.01, "Na": 0.01, "Ga": 0.03}, "lowest_empty_state_shares": {"O": 0.42, "Si": 0.0, "Hf": 0.58, "Na": 0.0, "Ga": 0.0}, "threshold_shift_V": -0.603, "largest_force_left_eV_per_angstrom": 0.114, "dopants": {"Ga": {"effective_coordination_number": 4.32, "oxygen_bond_angstrom": 1.889, "share_of_its_oxygens_on_Si": 0.56, "share_of_its_oxygens_on_Hf": 0.44}, "Na": {"effective_coordination_number": 3.71, "oxygen_bond_angstrom": 2.364, "share_of_its_oxygens_on_Si": 0.6, "share_of_its_oxygens_on_Hf": 0.55}}, "Si_O_Si_bridges": 43, "oxygens_on_one_Si": 10, "O_O_bonds": 0}, "structure_from_the_learned_potentials": {"cell_angstrom": [10.5, 10.5, 28.0], "elements": "O Si O O O O O O O O O O O Si Si Si O O Si Si O O O O Si Si O Si Si O Si O Si O O O O Si O Si Si O O O Si O O O O O Si O O O O O O O Si O Si O Si O O Si Si Si Si O O O O Hf O O O Hf O O O Hf O O Hf O O Hf Hf O O Hf O O O O Hf O O O O Hf Hf O Hf O Hf Hf O Hf O O O Hf O O Hf O O Hf O O O Hf Hf O Hf O O O O Hf Hf O O Hf O O O O O Hf O O Na O Ga O Na Na O O Ga O O Na Na Na", "tags": "10011000111011110011001000001110011011000111110101101001111000011100110012112122211122112221111112212122222121121222112122112111221221122111222111111111111111", "positions_angstrom": [[9.402, 8.527, 9.997], [8.002, 7.991, 5.946], [7.133, 3.147, 7.317], [7.986, 6.471, 9.333], [9.912, 4.227, 12.661], [8.863, 3.274, 5.409], [6.727, 7.056, 5.559], [1.797, 2.548, 8.396], [8.436, 5.832, 14.11], [4.488, 3.853, 12.048], [0.178, 1.542, 12.296], [3.029, 1.208, 6.482], [7.336, 10.049, 11.829], [6.455, 0.603, 10.893], [0.366, 3.142, 11.905], [3.301, 3.384, 13.061], [7.755, 9.486, 5.284], [6.931, 1.698, 5.06], [1.502, 10.263, 15.698], [3.401, 0.33, 13.278], [6.109, 5.636, 7.692], [7.339, 0.576, 7.42], [0.071, 3.23, 10.301], [2.779, 5.827, 8.298], [5.842, 5.8, 6.105], [6.678, 1.872, 8.187], [9.803, 2.257, 7.865], [6.895, 0.259, 5.862], [4.643, 8.982, 9.36], [9.709, 6.955, 12.128], [9.873, 5.794, 13.329], [10.271, 7.116, 8.077], [10.006, 3.238, 6.546], [2.545, 0.351, 11.872], [1.821, 1.043, 16.606], [5.298, 10.439, 5.864], [5.871, 5.402, 10.364], [4.732, 5.374, 11.529], [10.113, 4.796, 6.992], [2.876, 5.554, 6.698], [8.895, 7.682, 8.736], [7.083, 1.604, 9.728], [5.197, 6.22, 12.836], [5.254, 10.156, 10.284], [10.477, 7.933, 11.075], [1.902, 3.466, 12.263], [8.03, 8.326, 7.531], [6.03, 1.656, 12.049], [1.516, 6.285, 6.113], [4.805, 10.066, 13.427], [0.956, 0.336, 11.461], [4.183, 9.732, 8.03], [7.402, 1.26, 14.582], [0.881, 2.665, 5.897], [4.234, 6.1, 5.974], [1.122, 7.026, 10.344], [0.608, 6.17, 14.245], [3.295, 8.184, 9.781], [2.603, 6.711, 9.727], [3.01, 3.944, 6.504], [10.464, 6.344, 6.653], [6.355, 4.455, 5.29], [4.367, 0.51, 7.068], [3.609, 1.904, 13.678], [0.642, 0.724, 9.888], [6.391, 6.317, 9.129], [2.219, 2.569, 6.816], [7.271, 3.165, 5.704], [0.399, 2.158, 9.114], [5.74, 7.799, 9.185], [9.401, 7.14, 5.647], [5.075, 1.674, 7.97], [5.632, 1.761, 17.537], [9.118, 10.087, 22.512], [1.728, 8.868, 16.523], [3.662, 7.607, 19.292], [5.618, 8.623, 21.118], [9.124, 3.27, 18.195], [2.118, 0.846, 20.932], [2.119, 3.372, 21.12], [7.369, 0.88, 22.888], [7.78, 5.239, 15.995], [2.082, 3.365, 17.929], [10.464, 4.754, 18.829], [7.367, 7.505, 21.408], [3.867, 6.131, 22.88], [4.02, 6.723, 15.605], [2.044, 1.406, 18.583], [2.119, 10.088, 22.513], [3.869, 8.939, 22.94], [9.116, 0.841, 20.929], [5.323, 0.175, 18.75], [7.464, 2.384, 19.375], [7.521, 9.108, 15.435], [10.5, 10.257, 15.052], [7.606, 7.399, 19.255], [7.321, 8.374, 17.396], [3.869, 0.881, 22.883], [2.119, 8.621, 21.121], [7.437, 4.503, 18.08], [5.619, 6.097, 20.927], [2.176, 5.014, 18.898], [3.868, 2.256, 21.413], [9.118, 3.366, 21.124], [5.618, 4.84, 22.509], [7.365, 3.691, 22.938], [3.867, 7.507, 21.41], [9.286, 0.19, 18.891], [7.367, 8.939, 22.935], [4.512, 6.843, 17.511], [6.175, 4.385, 15.073], [0.37, 3.688, 22.938], [7.265, 10.074, 18.835], [5.619, 10.09, 22.512], [9.12, 8.618, 21.12], [0.366, 6.129, 22.888], [9.305, 6.422, 18.83], [0.096, 2.049, 19.26], [9.122, 6.09, 20.927], [2.002, 8.578, 18.521], [2.113, 6.095, 20.93], [3.869, 3.69, 22.938], [0.371, 7.519, 19.307], [8.69, 0.174, 15.71], [0.368, 7.501, 21.414], [6.381, 6.6, 16.801], [5.726, 3.372, 18.74], [3.316, 10.23, 18.632], [0.369, 8.938, 22.94], [7.368, 6.132, 22.88], [0.747, 10.151, 18.905], [2.118, 4.839, 22.511], [7.367, 2.253, 21.414], [4.383, 4.938, 18.427], [3.998, 2.17, 19.365], [0.369, 2.253, 21.412], [5.618, 3.373, 21.118], [2.218, 6.45, 17.613], [3.315, 4.354, 14.339], [8.895, 6.754, 16.929], [5.621, 0.847, 20.931], [9.118, 4.838, 22.512], [0.366, 0.878, 22.884], [5.341, 8.866, 17.63], [10.303, 7.834, 15.664], [2.456, 10.103, 14.382], [6.478, 0.342, 13.333], [8.961, 1.413, 17.31], [1.408, 4.57, 15.736], [7.187, 7.727, 13.006], [3.333, 5.841, 10.873], [0.513, 9.3, 11.79], [4.793, 5.483, 14.544], [9.183, 9.356, 17.364], [9.256, 3.918, 16.327], [7.286, 3.384, 13.069], [2.453, 7.599, 14.32], [5.276, 2.266, 15.402]]}, "structure_after_r2SCAN": {"cell_angstrom": [10.5, 10.5, 28.0], "elements": "O Si O O O O O O O O O O O Si Si Si O O Si Si O O O O Si Si O Si Si O Si O Si O O O O Si O Si Si O O O Si O O O O O Si O O O O O O O Si O Si O Si O O Si Si Si Si O O O O Hf O O O Hf O O O Hf O O Hf O O Hf Hf O O Hf O O O O Hf O O O O Hf Hf O Hf O Hf Hf O Hf O O O Hf O O Hf O O Hf O O O Hf Hf O Hf O O O O Hf Hf O O Hf O O O O O Hf O O Na O Ga O Na Na O O Ga O O Na Na Na", "tags": "10011000111011110011001000001110011011000111110101101001111000011100110012112122211122112221111112212122222121121222112122112111221221122111222111111111111111", "positions_angstrom": [[9.402, 8.614, 9.93], [8.002, 7.991, 5.946], [7.133, 3.147, 7.317], [7.99, 6.482, 9.35], [9.915, 4.327, 12.589], [8.863, 3.274, 5.409], [6.727, 7.056, 5.559], [1.797, 2.548, 8.396], [8.271, 5.964, 13.874], [4.513, 3.914, 12.016], [0.169, 1.626, 12.246], [3.029, 1.208, 6.482], [7.309, 10.07, 11.866], [6.404, 0.606, 10.938], [0.336, 3.222, 11.827], [3.239, 3.48, 12.945], [7.755, 9.486, 5.284], [6.931, 1.698, 5.06], [1.27, 10.558, 15.458], [3.339, 0.448, 13.165], [6.109, 5.636, 7.692], [7.339, 0.576, 7.42], [0.008, 3.28, 10.232], [2.779, 5.827, 8.298], [5.842, 5.8, 6.105], [6.678, 1.872, 8.187], [9.803, 2.257, 7.865], [6.895, 0.259, 5.862], [4.648, 8.983, 9.355], [9.622, 7.027, 11.978], [9.761, 5.896, 13.203], [10.271, 7.116, 8.077], [10.006, 3.238, 6.546], [2.537, 0.444, 11.726], [1.541, 1.369, 16.337], [5.298, 10.439, 5.864], [5.852, 5.432, 10.334], [4.698, 5.434, 11.477], [10.113, 4.796, 6.992], [2.876, 5.554, 6.698], [8.895, 7.682, 8.736], [7.043, 1.596, 9.742], [5.129, 6.359, 12.729], [5.248, 10.123, 10.296], [10.468, 8.018, 11.012], [1.894, 3.537, 12.067], [8.03, 8.326, 7.531], [5.865, 1.596, 12.064], [1.516, 6.285, 6.113], [4.665, 10.099, 13.416], [0.932, 0.407, 11.418], [4.183, 9.732, 8.03], [7.27, 1.634, 14.363], [0.881, 2.665, 5.897], [4.234, 6.1, 5.974], [1.114, 7.095, 10.313], [0.446, 6.365, 14.136], [3.31, 8.176, 9.769], [2.581, 6.728, 9.704], [3.01, 3.944, 6.504], [10.464, 6.344, 6.653], [6.355, 4.455, 5.29], [4.367, 0.51, 7.068], [3.516, 2.017, 13.585], [0.583, 0.744, 9.85], [6.396, 6.336, 9.111], [2.219, 2.569, 6.816], [7.271, 3.165, 5.704], [0.385, 2.18, 9.096], [5.76, 7.817, 9.157], [9.401, 7.14, 5.647], [5.075, 1.674, 7.97], [5.278, 2.105, 17.28], [8.749, 10.469, 22.223], [1.444, 9.189, 16.326], [3.342, 7.97, 19.024], [5.249, 9.005, 20.83], [8.85, 3.628, 17.996], [1.749, 1.228, 20.643], [1.75, 3.754, 20.832], [7.0, 1.262, 22.599], [7.546, 5.571, 15.774], [1.752, 3.721, 17.662], [10.175, 5.124, 18.63], [6.998, 7.887, 21.12], [3.497, 6.513, 22.591], [3.665, 6.944, 15.358], [1.714, 1.757, 18.304], [1.749, 10.47, 22.225], [3.5, 9.321, 22.651], [8.747, 1.223, 20.64], [4.978, 0.502, 18.471], [7.103, 2.8, 19.073], [7.15, 9.617, 15.044], [10.292, 10.556, 14.771], [7.243, 7.833, 18.949], [6.967, 8.757, 17.057], [3.499, 1.263, 22.595], [1.749, 9.003, 20.832], [7.334, 5.051, 17.964], [5.25, 6.479, 20.638], [1.77, 5.366, 18.654], [3.499, 2.638, 21.124], [8.749, 3.748, 20.835], [5.249, 5.222, 22.22], [6.996, 4.073, 22.65], [3.498, 7.889, 21.122], [8.943, 0.513, 18.631], [6.998, 9.321, 22.646], [4.176, 7.186, 17.242], [5.931, 4.63, 15.026], [0.0, 4.07, 22.65], [6.924, 10.441, 18.535], [5.25, 10.472, 22.223], [8.751, 9.0, 20.832], [-0.004, 6.511, 22.6], [8.846, 6.712, 18.541], [-0.216, 2.407, 19.012], [8.752, 6.472, 20.639], [1.64, 8.896, 18.309], [1.743, 6.477, 20.641], [3.5, 4.072, 22.649], [-0.043, 7.861, 19.02], [8.533, 0.581, 15.469], [-0.002, 7.883, 21.125], [6.057, 6.968, 16.494], [5.339, 3.72, 18.463], [2.975, 10.585, 18.419], [-0.0, 9.32, 22.651], [6.998, 6.514, 22.591], [0.394, 10.504, 18.616], [1.749, 5.221, 22.223], [6.998, 2.635, 21.125], [4.095, 5.303, 18.133], [3.659, 2.586, 19.083], [-0.001, 2.635, 21.124], [5.249, 3.755, 20.829], [1.886, 6.794, 17.376], [3.171, 4.497, 14.176], [8.559, 7.181, 16.629], [5.252, 1.229, 20.643], [8.749, 5.22, 22.223], [-0.003, 1.26, 22.595], [4.991, 9.236, 17.315], [10.14, 8.079, 15.457], [2.265, 10.306, 14.202], [6.412, 0.234, 13.448], [8.704, 1.773, 17.085], [1.33, 4.816, 15.539], [7.21, 7.757, 12.505], [3.277, 5.829, 10.84], [0.506, 9.361, 11.766], [4.572, 5.708, 14.421], [8.825, 9.728, 17.039], [8.994, 4.25, 16.133], [7.01, 3.412, 12.883], [2.216, 7.888, 14.032], [5.207, 2.481, 15.133]]}, "run_times": ["melt and quench of 2 cells with the learned potential PET-MAD, 64 runs (158 atoms): 2,685 to 6,241 s each on 4 vCPUs (AMD EPYC, Intel Xeon).", "r²SCAN relaxation, 125 runs (158 atoms): 138 to 780 s each on 16 vCPUs (AMD EPYC, Intel Xeon).", "HSE06 single point, 4 runs (158 atoms): 514 to 1,085 s each on 16 vCPUs (AMD EPYC, Intel Xeon)."]}